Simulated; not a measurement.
{"formula": "HoIr2", "space_group": "Fd-3m", "property": "relaxed structure and ground state", "method": {"name": "SCAN", "program": "VASP 6.6.1", "in_general": "The crystal is relaxed with density functional theory in VASP, a plane-wave PAW code, using SCAN, a meta-GGA functional, with spin. DFT starts from a learned potential's guess (PET-MAD or PET-OMat) where that lies near the starting structure, and from the starting structure too where the guess goes far. A few collinear magnetic orders are tried wherever a moment survives, and the relaxation keeps the starting symmetry unless such an order lowers it. All this is at 0 K, for perfectly ordered crystals, without zero-point energy, spin–orbit coupling, a Hubbard U or long-range dispersion forces. VASP gives the energies, forces and stresses, and our own optimiser moves the atoms and the cell, with the stress corrected for the finite cutoff.", "caveats": ["Holding 4f in the core can leave false steps in formation energy against La and Lu, which keep it in the valence. We haven't measured them in SCAN. A frozen 4f shell overstates the lanthanides' contraction. In our r²SCAN tests against measured cells, insulators' volumes were typically 2% too large with Pr or Nd and 1 to 2% too small with Dy to Tm, against 0.5% too large with Y, La or Lu.", "Our PAW files hold the 4f electrons of Ho in the core, as those of a trivalent ion, so its 4f moments and levels are left out unless a method treats that shell by name."]}, "notes": ["Ho is calculated as trivalent, with its 4f electrons held in the core, so their moment and levels are left out.", "Holding 4f in the core can leave false steps in formation energy against La and Lu, which keep it in the valence. We haven't measured them in SCAN. A frozen 4f shell overstates the lanthanides' contraction. In our r²SCAN tests against measured cells, insulators' volumes were typically 2% too large with Pr or Nd and 1 to 2% too small with Dy to Tm, against 0.5% too large with Y, La or Lu."], "structure": {"origin_choice": 2, "cell": {"a": 7.444}, "sites": [["Ho", "8a", 0.125, 0.125, 0.125], ["Ir", "16d", 0.5, 0.5, 0.5]], "relaxed_in": "SCAN", "starting_structure": "a measured one from the Crystallography Open Database", "before_relaxation": {"space_group": "Fd-3m", "origin_choice": 2, "cell": {"a": 7.503}, "sites": [["Ho", "8a", 0.125, 0.125, 0.125], ["Ir", "16d", 0.5, 0.5, 0.5]]}}, "values": {"volume_Å3_per_atom": 17.19, "density_g_per_cm3": 17.69, "formation_energy_eV_per_atom": -0.979, "band_gap_eV": 0.0, "magnetic_order_without_4f_moments": "none"}, "measured": ["Measured at an unlisted temperature: a = 7.503 Å (Felcher and Koehler, Physical Review 131, 1518, 1963; COD 1523599). The relaxed volume is 2.3% smaller."], "notes_on_the_results": {"notes": ["Relaxed HoIr₂: space group Fd-3m, 6 atoms in the primitive cell, 17.19 Å³ per atom, 17.69 g/cm³", "Neighbours: Ho has 12 Ir at 3.09 Å and 4 Ho at 3.22 Å. Ir has 6 Ir at 2.63 Å and 6 Ho at 3.09 Å [icosahedron].", "Formation energy: −0.979 eV per atom, from hcp Ho (space group P6_3/mmc, with weak ferromagnetic 5d moments in SCAN) and fcc Ir (space group Fm-3m).", "Magnetism: no moments. No lower state came from starting with parallel spins. Ho's 4f moment is left out, since its 4f electrons are held in the core.", "Band gap (SCAN): none, so it is a metal. The density of states at the Fermi level, averaged over about 0.1 eV, is 0.56 per eV per atom."]}, "run_times": {"this_calculation": ["VASP, SCAN single point, 4 runs (6 atoms): from 53 s (6×6×6 k-mesh, light settings) to 2.0 min (6×6×6 k-mesh, spin-polarised, light settings) on 4 vCPUs (AMD EPYC), summing to 5.5 min.", "The learned potential PET-OMat, finite-difference Hessian to precondition DFT's relaxation (6 atoms): 8 s on 4 vCPUs (Intel Xeon).", "VASP, SCAN relaxation (6 atoms, 6×6×6 k-mesh, 3 steps): 3.5 min on 4 vCPUs (AMD EPYC).", "VASP, SCAN single point with band energies (6 atoms, 432 k-points, bands at 45 k-points): 2.7 min on 4 vCPUs (AMD EPYC).", "Together these used 47 vCPU-minutes."]}}